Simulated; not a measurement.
{"formula": "PtSnSe", "space_group": "Pca2_1", "property": "self-trapping of a carrier as a small polaron", "of": {"carrier": "electron"}, "method": {"name": "r²SCAN supercell at one k-point, searched from several distortions in PBEsol, with the carrier's self-interaction avoided by taking its energy from an orbital of the distorted, neutral cell and its forces from a run with a twentieth of it", "program": "VASP 6.6.1, with our DFT code for the permittivities", "known_error": "In 34 cases in oxides and halides, of which only three were free holes, it agreed with measurement on whether a carrier traps itself."}, "notes": ["A starting distortion around a single atom was calculated for Pt and Sn, and for no other element.", "The values leave out spin–orbit coupling."], "caution": "The crystal's structure or ground state is in some doubt; see the notes after the results.", "structure": {"cell": {"a": 6.319, "b": 6.335, "c": 6.297}, "sites": [["Pt", "4a", 0.0009, 0.2457, 0], ["Sn", "4a", 0.1207, 0.6276, 0.1201], ["Se", "4a", 0.1223, 0.1286, 0.3783]], "relaxed_in": "r²SCAN", "starting_structure": "a calculated one from the Materials Cloud three-dimensional crystals database, as copied in the data set Massive Atomic Diversity"}, "values": {"trapping_energy_eV": 0.0}, "ground_state": {"method": "r²SCAN", "program": "our DFT code", "energy_above_hull_meV_per_atom": 0, "magnetic_order": "none"}, "notes_on_the_results": {"notes": ["The supercell has 48 atoms, and its images lie 10.9 Å apart. In that cell, at one mean-value k-point, away from Γ, VASP relaxed four starting distortions with PBEsol, in which none bound the electron, and then the likeliest of them with r²SCAN. In r²SCAN, at that k-point, the undistorted cell's lowest empty orbital is 58% on Pt, 24% on Se and 18% on Sn, counting only what lies within spheres about the atoms, which would miss much of it if it is s-like.", "No self-trapped electron was found. From the likeliest starting structure it spread too far to count as localised in both functionals, even when the forces that it exerts on the atoms were artificially increased. So the trapping energy is given as 0. A large polaron, wider than the cell, isn't ruled out.", "The remaining notes are on the crystal's structure and ground state.", "In r²SCAN, a gap as narrow as this crystal's is often half the real one, or less."]}, "run_times": {"this_property": ["Our DFT code, r²SCAN single point (12 atoms, 36 k-points): 12 s on 4 vCPUs (AMD EPYC).", "Our DFT code, r²SCAN DFPT Γ-point phonons, permittivity and Born charges with their ground state (12 atoms, 150 k-points, 576-point k-mesh for the density and further k-points of its own for the field's response): 5.6 min on 16 vCPUs (AMD EPYC)."]}}